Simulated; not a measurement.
{"formula": "KNaEuNbO5", "space_group": "P4/nmm", "property": "effective masses", "method": {"name": "r²SCAN without spin–orbit coupling or phonons, as the bare bands' conductivity masses, averaged over each edge's carriers at 300 K", "program": "The DFT code and BoltzTraP2 26.3.1", "known_error": "We have no test on magnets or on bands as narrow as its electrons' and holes', whose masses depend strongly on the functional, and whose real carriers often hop as small polarons."}, "notes": ["A carrier's mass is the harmonic mean over directions.", "The distance to the next band is the least at one k-point, among the states within 0.1 eV of the edge.", "Spin–orbit coupling on its heavy atoms can change the masses markedly.", "The moments are held in their order, which a real crystal may have lost at 300 K. Another order, even of nearly the same energy, can halve or double a heavy mass.", "Values are capped at 50 mₑ. A heavier mass is only rough, and the interpolation's noise can make it far too light.", "The remaining notes are on the crystal's structure and ground state.", "r²SCAN puts Eu's filled 4f levels too high, which narrows the gap of a compound of divalent Eu or closes it, and its volume can be 5% too small. It also binds trivalent Eu too weakly, by about 0.6 eV for each Eu atom beyond its usual error, in our test against measurement.", "Beside the open 4f shell of trivalent Ce, Eu or Yb, the gap in r²SCAN usually opens at the 4f levels, and was 4 to 8 times too narrow in our tests on five oxides.", "r²SCAN can choose the wrong magnetic order, or give one to a crystal that really has none."], "caution": "Some of these results are doubtful; see the notes after them.", "values": {"electron_mass_mₑ": 13, "electron_masses_by_direction_mₑ": {"in the ab plane": 8.9, "along c": "over 50"}, "electron_density_of_states_mass_mₑ": 11, "effective_density_of_conduction_states_at_300_K_per_cm3": 9e+20, "conduction_bottom_at": "A", "distance_to_the_next_conduction_band_of_its_spin_eV": 3.29, "hole_mass_mₑ": 5.9, "hole_masses_by_direction_mₑ": {"in the ab plane": 3.9, "along c": "over 50"}, "hole_density_of_states_mass_mₑ": 10, "effective_density_of_valence_states_at_300_K_per_cm3": 8.2e+20, "valence_top_at": "R", "distance_to_the_next_valence_band_of_its_spin_eV": 0.0}, "structure": {"origin_choice": 2, "cell": {"a": 5.676, "c": 8.217}, "sites": [["K", "2a", 0.75, 0.25, 0], ["Na", "2c", 0.25, 0.25, 0.2422], ["Eu", "2b", 0.75, 0.25, 0.5], ["Nb", "2c", 0.25, 0.25, 0.741], ["O", "2c", 0.25, 0.25, 0.9652], ["O", "8j", 0.0184, 0.0184, 0.6691]], "relaxed_in": "r²SCAN", "starting_structure": "a calculated one from the Materials Project"}, "ground_state": {"method": "r²SCAN", "program": "dft", "energy_above_hull_meV_per_atom": 0, "magnetic_order": "antiferromagnetic"}, "notes_on_the_results": {"notes": ["Electrons, whose edge lies at A: 8.89 mₑ in the ab plane and 880 along c, with a harmonic mean of 13.3. Their density-of-states mass, with all bands and valleys, is 10.9 mₑ. At the edge's own wavevector, the next band of its spin lies 3.59 eV higher. Among the states within 0.1 eV of the edge, that vertical distance falls to about 3.29 eV.", "Holes, whose edge lies at R: 3.94 mₑ in the ab plane and 680 along c, with a harmonic mean of 5.89. Their density-of-states mass, with all bands and valleys, is 10.2 mₑ. At the edge's own wavevector, the next band of its spin lies 0.20 eV lower. Among the states within 0.1 eV of the edge, that vertical distance falls to zero.", "The gap of these bands, 0.83 eV, is well under HSE06's, 3.53, so their edges may be other states than the real ones, or have other shapes.", "The remaining notes are on the crystal's structure and ground state.", "Its Eu has a moment of about 6 μB, which marks it as trivalent, or nearly so. The real trivalent ion has no moment in its ground state, since its orbital moment, which is left out here, cancels its spin. r²SCAN also puts its one empty majority-spin 4f level at or just above the Fermi level, which closes any real gap or makes it far too narrow."]}, "run_times": {"this_property": ["r²SCAN single point with band energies, 6 runs (18 atoms, 150 k-points, spin-polarised): from 19 s (bands at 1 k-point) to 89 s (bands at 320 k-points) on 16 vCPUs (AMD EPYC), summing to 4.9 min.", "BoltzTraP2, band interpolation and Boltzmann transport (18 atoms, 8 bands, 220 irreducible k-points): 5 s on 4 vCPUs (AMD EPYC).", "Together these used 79 vCPU-minutes."]}}